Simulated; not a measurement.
{"formula": "V2Se3", "space_group": "P-1", "property": "band gap", "method": {"name": "HSE06, without phonons or spin–orbit coupling", "program": "dft", "known_error": "In our tests on 44 magnetic insulators of 3d metals, HSE06 missed the measured gap, mostly an edge of absorption, by 0.7 eV on average, and was usually too wide."}, "notes": ["The least direct gap is taken within one spin.", "HSE06's band edges were sought on its k-mesh, at points where the ground state's bands lie at or near their edges, and where its own levels pointed to a narrower gap. So a place that symmetry doesn't fix is usually taken from those bands, and is only rough.", "HSE06 can open a false gap in a magnetic chalcogenide, pnictide or intermetallic compound of V, Cr, Fe, Co or Ni that is really a metal, or make a real gap far too wide: in one of our tests three times the measured one.", "Coordinates of k are in the reciprocal axes of the conventional cell.", "The remaining notes are on the crystal's structure and ground state.", "r²SCAN can choose the wrong magnetic order, or give one to a crystal that really has none."], "caution": "The crystal's structure or ground state is in some doubt; see the notes after the results.", "structure": {"cell": {"a": 6.916, "b": 7.253, "c": 8.651, "alpha": 90.57, "beta": 104.54, "gamma": 104.71}, "sites": [["V", "2i", 0.0155, 0.2458, 0.0314], ["V", "2i", 0.3016, 0.5485, 0.3259], ["V", "2i", 0.3208, 0.1095, 0.3156], ["V", "2i", 0.3368, 0.3237, 0.8214], ["Se", "2i", 0.033, 0.2515, 0.3186], ["Se", "2i", 0.0572, 0.7703, 0.2811], ["Se", "2i", 0.2738, 0.5675, 0.0252], ["Se", "2i", 0.2783, 0.0674, 0.0203], ["Se", "2i", 0.3884, 0.5906, 0.6355], ["Se", "2i", 0.4241, 0.1147, 0.6292]], "relaxed_in": "r²SCAN", "starting_structure": "a guess, made by putting other elements into another crystal's structure, and relaxing or resizing it with learned potentials"}, "values": {"band_gap_eV": 0.69, "gap_type": "indirect", "valence_top_at": "Γ", "conduction_bottom_at": "zone-boundary point k = (0.5, −0.5, 0)", "least_direct_gap_eV": 0.91, "least_direct_gap_at": "near k = (0.05, −0.04, 0.11)"}, "ground_state": {"method": "r²SCAN", "program": "dft", "energy_above_hull_meV_per_atom": 4, "band_gap_eV": 0.05, "magnetic_order": "ferromagnetic"}, "notes_on_the_results": {"notes": ["Both edges belong to the majority spin.", "The remaining notes are on the crystal's structure and ground state.", "Calculated moments can open a gap as narrow as this crystal's in one that is really a metal, as r²SCAN's do in TaSe₂, though a real gap may also be wider."]}, "run_times": {"this_property": ["HSE06 single point with band energies, 6 runs (20 atoms, 18 k-points, spin-polarised): from 3.9 min (bands at 7 k-points) to 8.2 min (bands at 11 k-points) on 16 vCPUs (AMD EPYC), summing to 32 min.", "PBEsol+U single point, 7 runs (20 atoms, 8 k-points, spin-polarised): 15 to 33 s each on 4 vCPUs (AMD EPYC), summing to 2.9 min.", "PBEsol+U search for the lowest filling of the orbitals (20 atoms, 8 k-points, spin-polarised, light settings): 4.3 min on 4 vCPUs (AMD EPYC).", "HSE06 single point with band energies (20 atoms, 18 k-points, bands at 11 k-points, spin-polarised): 22 min on 16 vCPUs (AMD EPYC).", "Together these used 15 vCPU-hours."]}}